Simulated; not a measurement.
{"series": "IrCp(CO)2* + O* → Ir(CO)2* + cyclo[CH(O)CHCHCHCH]* (Cp is cyclopentadienyl, C5H5) on Ir(211)", "what_changes": "the layer that covers the face", "about": "These values are gathered from the members' own records, and the series may have further members that aren't given here. A pair of members is compared in the methods that have both. The methods disagree on it if two put it in opposite orders, each by more than any stated margin, and it's otherwise too close to tell if one is within that margin. Signs are counted likewise. A percentage is null where the mean size is within the margin. Agreement between methods doesn't show that they're right.", "quantities": [{"quantity": "the top above the reactants, in eV", "methods_and_checks": ["Plane-wave PAW DFT. rev-vdW-DF2 made the structures and vibrations, from starts that learned potentials proposed, and r²SCAN+rVV10, optB88-vdW and RPBE are single points on those structures. optB88-vdW is close kin to rev-vdW-DF2, so their agreement shows little. RPBE has no dispersion, so it binds large fragments too weakly, to the slab and to each other. A star marks what is adsorbed. Energies are electronic, with no zero-point energy unless they say so. PET-MAD ran with D3 dispersion. A covered cell keeps its whole layer, and no barrier to getting through that is counted. Against 15 barriers of small molecules on Ru, Rh, Ir and NiAl, derived from measurements (three are those of functionals that match molecular beams, one of them RPBE), the mean absolute error was 0.41 eV (46% of the mean size) in rev-vdW-DF2, 0.50 (55%) in r²SCAN+rVV10, 0.35 (39%) in optB88-vdW and 0.16 (18%) in RPBE. On average rev-vdW-DF2 put the 7 from the gas 0.56 eV (77%) too low, the 5 splittings on the surface 0.29 eV (31%) too low and the 3 recombinations 0.28 eV (22%) too high. In rev-vdW-DF2, 29 differences between them of over 0.2 eV (0.87 on average) were 58% off, and 86% had the right sign. So rev-vdW-DF2 missed our pass mark (0.2 eV and 25%, with differences under 50% off and 85% right in sign). RPBE met it. Trends between faces are barely tested. No measured case had a halogen, a precursor or a large ligand, or was on Mo or a silicide. That check is of clean faces. Among spectators only two values were checked, water's binding among O on Ru and CO's barrier to burning among O on Rh (with 0.44 of a layer, against the measured 0.5), and the mean absolute error was 0.18 eV (20% of the mean size) in rev-vdW-DF2, 0.33 (37%) in r²SCAN+rVV10, 0.18 (21%) in optB88-vdW and 0.27 (30%) in RPBE. These are too few for a pass."], "members": [{"member": "none", "note": "On the lowest proposed path DFT couldn't converge this step's saddle, so the barrier is only an estimate, which may be too high or too low.", "r²SCAN+rVV10": 2.57, "optB88-vdW": 2.42, "RPBE": 2.65}, {"member": "O*, 14 in the cell, or 7.7 a nm²", "note": "On the lowest proposed path DFT couldn't converge this step's saddle, so the barrier is only an estimate, which may be too high or too low. Its own record lists doubts.", "r²SCAN+rVV10": 2.5, "optB88-vdW": 2.41, "RPBE": 2.42}]}]}